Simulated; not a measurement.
{"formula": "KLa2GaO5", "space_group": "I4/mcm", "property": "spin–orbit splittings at the band edges", "method": {"name": "r²SCAN with spin–orbit coupling", "program": "dft", "known_error": "In our tests on 11 semiconductors with no atom heavier than tellurium, r²SCAN's split-off energies were typically 5% under the measured ones (in Carrier and Wei, arXiv:cond-mat/0403409), while its gaps are usually too narrow, and its spin splittings have had only one test against measurement (Sakano et al., arXiv:1205.3005)."}, "notes": ["The bands, and so the gap, were made self-consistent with spin–orbit coupling, with no atom moved.", "The crystal has an inversion, which with time reversal keeps every level twofold, so no band's spins are split.", "Coordinates of k are in the reciprocal axes of the conventional cell.", "The remaining notes are on the crystal's structure and ground state.", "The gap in r²SCAN is typically 20 to 30% too narrow, by our tests."], "structure": {"cell": {"a": 6.954, "c": 11.285}, "sites": [["K", "4a", 0, 0, 0.25], ["La", "8h", 0.1828, 0.6828, 0], ["Ga", "4b", 0, 0.5, 0.25], ["O", "4c", 0, 0, 0], ["O", "16l", 0.1357, 0.6357, 0.3635]], "relaxed_in": "r²SCAN", "starting_structure": "a calculated one from the Alexandria database"}, "values": {"r²SCAN_gap_without_the_coupling_eV": 4.07, "r²SCAN_gap_with_the_coupling_eV": 4.07, "valence_top_at": "zone-boundary point k = (0, 0, 1)", "conduction_bottom_at": "zone-boundary point k = (0, 0, 1)", "valence_spin_splitting_meV": 0, "valence_spin_splitting_coefficient_α_eV_Å": 0, "conduction_spin_splitting_meV": 0, "conduction_spin_splitting_coefficient_α_eV_Å": 0}, "ground_state": {"method": "r²SCAN", "program": "dft", "energy_above_hull_meV_per_atom": 37, "magnetic_order": "none"}, "notes_on_the_results": {"notes": ["Without the coupling, the valence edge at the zone-boundary point k = (0, 0, 1) has three levels within 178 meV. With it, the second pair of levels there lies 167 meV lower than the first, and the third 179 meV lower. The closest fit to one threefold level has a split-off energy of 17 meV. That doesn't count as a value, since unrelated levels can fit so small an energy by chance.", "Without the coupling, the conduction edge isn't a threefold level that lies clear of the other bands, so it gets no split-off energy."]}, "run_times": {"this_property": ["r²SCAN+SOC single point with band energies (18 atoms, 32 k-points, with a search for the band edges over many further k-points): 16 s on 16 vCPUs (Intel Xeon)."]}}